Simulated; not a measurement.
{"formula": "La2AgZn3", "space_group": "Fmmm", "property": "relaxed structure and formation energy", "method": {"name": "r²SCAN", "program": "dft", "known_error": "On alloys and other crystals with few anions or none in our tests, it missed measured formation enthalpies by 0.05 eV per atom and volumes by 1.5% on average. Its competing phases and elements may have used any of our builds. Put on one zero, their energies agreed within 0.13 meV per atom in nine of ten, but about one magnetic run in fifty ended in another state."}, "notes": ["A learned potential took the relaxation's first steps, and DFT finished it. No distortion of lower symmetry was looked for, except any that an order of spins or orbitals brings, so the crystal may be unstable against one.", "The hull is built from a list of measured and predicted phases of these elements, in the same method. Most of those were relaxed by a learned potential and then loosely by DFT, which in a few left the potential's cell as it was.", "In our tests the cohesive energies of 22 transition metals missed by 0.4 eV per atom on average, and a compound carries its elements' errors in proportion.", "The states at the Fermi level are averaged over about 0.1 eV.", "A label such as La1 counts that element's sites, in the structure's order.", "The formation energy is relative to double hcp La, fcc Ag and hcp Zn.", "Our list of phases has no other structure of this formula, so none was compared."], "structure": {"cell": {"a": 7.372, "b": 9.314, "c": 16.172}, "sites": [["La", "8f", 0.25, 0.25, 0.25], ["La", "8g", 0.2416, 0, 0], ["Ag", "8i", 0, 0, 0.1681], ["Zn", "8i", 0, 0, 0.337], ["Zn", "16m", 0, 0.2443, 0.4182]], "relaxed_in": "r²SCAN", "before_relaxation": {"source": "a calculated one from the Alexandria database", "space_group": "Fmmm", "cell": {"a": 7.243, "b": 9.459, "c": 16.333}, "sites": [["La", "8f", 0.25, 0.25, 0.25], ["La", "8g", 0.2426, 0, 0], ["Ag", "8i", 0, 0, 0.1676], ["Zn", "8i", 0, 0, 0.3365], ["Zn", "16m", 0, 0.2454, 0.4179]]}}, "values": {"formation_energy_eV_per_atom": -0.356, "energy_above_hull_meV_per_atom": 20, "cohesive_energy_eV_per_atom": 2.88, "band_gap_eV": 0.0, "states_at_fermi_level_per_eV_per_atom": 0.76, "unenhanced_sommerfeld_coefficient_mJ_per_K2_per_mol_of_atoms": 1.8, "density_g_per_cm3": 6.96, "volume_Å3_per_atom": 23.13, "magnetic_order": "none", "list_of_orders": [{"order": "parallel spins", "energy_meV_per_magnetic_atom": -3.8}, {"order": "no moments", "energy_meV_per_magnetic_atom": 0}], "dimensions_of_bonding": 3, "is_polar": false, "nearest_neighbours_Å": {"Zn–Zn": 2.63, "Ag–Zn": 2.73, "La–Ag": 3.25}, "neighbours": {"La1": "4 Ag at 3.25 Å, 8 Zn at 3.29 Å and 2 La at 3.69 Å", "La2": "2 Ag at 3.25 Å, 10 Zn at 3.25 Å and 2 La at 3.56 and 3.81 Å", "Ag": "3 Zn (1 at 2.73 and 2 at 2.76 Å) and 6 La at 3.25 Å", "Zn1": "2 Zn at 2.63 Å, 1 Ag at 2.73 Å and 6 La (2 at 3.25 and 4 at 3.29 Å)", "Zn2": "2 Zn at 2.63 and 2.65 Å, 1 Ag at 2.76 Å and 6 La (4 at 3.25 and 2 at 3.29 Å)"}, "lowest_mixture_of_other_formulas": [{"formula": "LaZn2", "space_group": "Imma", "share_of_atoms": 0.5, "formation_energy_eV_per_atom": -0.4, "structure_is_from": "the Materials Project"}, {"formula": "LaAgZn", "space_group": "Imm2", "share_of_atoms": 0.5, "formation_energy_eV_per_atom": -0.352, "structure_is_by_analogy": true}], "energy_above_that_mixture_meV_per_atom": 20}, "notes_on_the_results": {"notes": ["The relaxed crystal is itself among the listed phases, one from Alexandria.", "This is the lowest state found from eight collinear starts. The list's distances and energies, per magnetic atom, are from rougher runs with fewer k-points, on the structure relaxed from parallel spins. With the two compared states relaxed and with the full k-points, the lowest of them loses its moments. The atoms that count as magnetic here are half of the La."]}, "run_times": {"relaxation_and_ground_state": ["The learned potential PET-MAD, first guess at the structure, which DFT may not use (12 atoms): 10 s on 4 vCPUs (Intel Xeon).", "r²SCAN single point, 7 runs (12 atoms): from 13 s (144 k-points, light settings) to 42 s (128 k-points, spin-polarised, light settings) on 4 vCPUs (AMD EPYC), summing to 3.0 min.", "r²SCAN single point, 9 runs: from 10 s (12 atoms, 320 k-points) to 85 s (24 atoms, 64 k-points, spin-polarised, light settings) on 16 vCPUs (AMD EPYC), summing to 6.4 min.", "r²SCAN relaxation (12 atoms, 189 k-points, 5 steps): 17 s on 16 vCPUs (AMD EPYC).", "r²SCAN single point with band energies (12 atoms, 189 k-points, bands at 137 k-points): 20 s on 16 vCPUs (AMD EPYC).", "Together these used 2.1 vCPU-hours."]}}